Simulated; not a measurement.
{"formula": "Sr2TaNb4O9", "space_group": "P4/mmm", "property": "plasma frequency and Fermi velocity", "method": {"name": "r²SCAN", "program": "The DFT code and BoltzTraP2 26.3.1", "known_error": "In our tests on 28 metals, its plasma frequencies missed the measured ones by 13% in the median and were mostly too high, most of all in the magnets Fe and FeSn, at 1.7 and 2.6 times the measured."}, "notes": ["BoltzTraP2 interpolated the bands from 266 irreducible k-points. The sums over the Fermi surface are at 300 K, without spin–orbit coupling. The plasma frequency is Drude's, unscreened. All electrons are taken to have one mean free path λ, which isn't calculated. Correlations that make electrons heavier are left out."], "values": {"plasma_frequency_eV": 3.03, "rms_fermi_velocity_1e5_m_per_s": 5.76, "resistivity_times_mean_free_path_1e-16_ohm_m2": 31.4, "lowest_plasma_frequency_eV": 0.91, "highest_plasma_frequency_eV": 3.66, "resistivity_times_mean_free_path_along_best_axis_1e-16_ohm_m2": 21.7, "resistivity_times_mean_free_path_along_worst_axis_1e-16_ohm_m2": 288}, "structure": {"cell": {"a": 4.147, "c": 12.057}, "sites": [["Sr", "2g", 0, 0, 0.1751], ["Ta", "1c", 0.5, 0.5, 0], ["Nb", "2e", 0, 0.5, 0.5], ["Nb", "2h", 0.5, 0.5, 0.3362], ["O", "1b", 0, 0, 0.5], ["O", "2f", 0, 0.5, 0], ["O", "2h", 0.5, 0.5, 0.1603], ["O", "4i", 0, 0.5, 0.3225]], "relaxed_in": "r²SCAN", "starting_structure": "a calculated one, made by putting other elements into a structure from the Materials Project or the Crystallography Open Database and relaxing it with the learned potential PET-OMat"}, "ground_state": {"method": "r²SCAN", "program": "dft", "energy_above_hull_meV_per_atom": 8, "magnetic_order": "none"}, "notes_on_the_results": {"notes": ["The plasma frequency is 3.66 eV in the ab plane and 0.91 along c, with a root mean square of 3.03. On their own k-mesh, these sums have 0.14 states per eV and atom at the Fermi level.", "The resistivity times λ is 21.7 × 10⁻¹⁶ Ω m² in the ab plane and 288 along c, with a harmonic mean of 31.4."]}, "run_times": {"this_property": ["r²SCAN single point with band energies, 5 runs (16 atoms, 256 k-points): from 11 s (bands at 50 k-points) to 27 s (bands at 320 k-points) on 16 vCPUs (AMD EPYC), summing to 89 s.", "BoltzTraP2, band interpolation and Boltzmann transport, 3 runs (16 atoms, 6 bands): from 3 s (50 irreducible k-points) to 3 s (266 irreducible k-points) on 4 vCPUs (Intel Xeon), summing to 9 s.", "Together these used 24 vCPU-minutes."]}}